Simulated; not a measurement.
{"formula": "YVO4", "space_group": "Cmcm", "property": "surface energy and band edges", "of": {"face": "(0 1 0)", "termination": "half a plane of Y, with 2 O at 0.21 Å beneath it as cut"}, "method": {"name": "r²SCAN on a slab, with HSE06 for the band edges that are marked so", "program": "dft", "known_error": "In our tests on ten faces, ionisation energies were on average 0.4 eV off in HSE06 and 0.8 in r²SCAN, and up to 1.1 and 1.7 too low (MgO), and seven faces' affinities 0.3 and 0.4 eV off on average, and up to 0.9 and 1.2; the surface energy is untested."}, "notes": ["The cut leaves half of one plane on each side, and a face that ends in a whole plane can have very different values.", "The cut breaks 14.5 Y–O (2.25 to 2.29 Å) bonds per nm², for the two new faces together.", "The slab is bare and stoichiometric. A learned potential (PET-OMat) chose its cut and starting positions, from which r²SCAN relaxed it, with its middle held. A reconstruction may have been missed.", "The remaining notes are on the crystal's structure and ground state.", "In our tests on thirteen oxides of pentavalent V, the gap in r²SCAN was from 13% narrower than the measured one to 30% wider, and more often wider."], "caution": "Some of these results are doubtful; see the notes after them.", "structure": {"cell": {"a": 5.781, "b": 8.639, "c": 7.165}, "sites": [["Y", "4a", 0, 0, 0], ["V", "4c", 0, 0.3648, 0.25], ["O", "8f", 0, 0.2555, 0.0582], ["O", "8g", 0.2452, 0.9757, 0.25]], "relaxed_in": "r²SCAN", "starting_structure": "a calculated one from the Open Quantum Materials Database", "slab": {"atoms": 60, "thickness_A": 21.6, "surface_cell": {"a": 5.78, "b": 7.17, "gamma": 90.0}}}, "values": {"surface_energy_J_per_m2": 0.87, "ionisation_energy_eV": 7.16, "electron_affinity_eV": 3.47, "ionisation_energy_hse06_eV": 7.91, "electron_affinity_hse06_eV": 3.03, "gap_at_face_eV": 3.7, "tensile_surface_stress_averaged_over_directions_N_per_m": -0.9, "outer_atoms_move_out_from_slab_middle_A": {"Y": -0.98}}, "ground_state": {"method": "r²SCAN", "program": "dft", "energy_above_hull_meV_per_atom": 97, "magnetic_order": "none"}, "notes_on_the_results": {"notes": ["Relaxing moves O atoms by up to 1.4 Å, so the values are of a face that has rearranged, and may no longer end as it was cut.", "Another cut of this face, which the learned potential puts about as low or lower, wasn't calculated to the end or failed a check.", "The remaining notes are on the crystal's structure and ground state.", "The crystal lies 97 meV per atom above another structure of this formula, a measured one (COD 9009764) in space group I4_1/amd."]}, "run_times": {"this_property": ["The learned potential PET-OMat, first guess at the structure, which DFT may not use (12 atoms): 8 s on 4 vCPUs (Intel Xeon).", "The learned potential PET-OMat, screening and relaxations of candidate slabs, 3 runs (at most 128 atoms): from 1.8 min (1 face) to 10 min (13 faces) on 16 vCPUs (AMD EPYC), summing to 15 min.", "r²SCAN relaxation in a fixed cell, 7 runs (cell with vacuum): from 14 s (36 atoms, 9 k-points, 5 steps) to 36 s (72 atoms, 8 k-points, 6 steps) on 16 vCPUs (AMD EPYC), summing to 2.9 min.", "r²SCAN single point, 8 runs (cell with vacuum): from 7 s (48 atoms, 6 k-points) to 56 s (72 atoms, 8 k-points) on 16 vCPUs, summing to 2.5 min.", "r²SCAN single point, 5 runs: from 9 s (12 atoms, 72 k-points) to 48 s (36 atoms, 6 k-points, cell with vacuum) on 4 vCPUs (Intel Xeon), summing to 2.0 min.", "r²SCAN single point with band energies, 3 runs (cell with vacuum): from 37 s (72 atoms, 8 k-points, bands at 22 k-points) to 50 s (60 atoms, 12 k-points, bands at 29 k-points) on 16 vCPUs (AMD EPYC), summing to 2.2 min.", "r²SCAN single point with band energies, 2 runs (12 atoms, bands at 1 k-point): 7 s (32 k-points) and 7 s (48 k-points) on 4 vCPUs (Intel Xeon).", "HSE06 single point with band energies (12 atoms, 32 k-points, bands at 1 k-point): 12 s on 16 vCPUs (AMD EPYC).", "HSE06 single point, 3 runs (cell with vacuum): from 37 s (36 atoms, 6 k-points) to 64 s (48 atoms, 6 k-points) on 16 vCPUs (AMD EPYC), summing to 2.3 min.", "Together these used 7.0 vCPU-hours.", "These runs were for 4 cuts of its faces together."]}}